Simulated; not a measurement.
{"formula": "PbCdIn2Cl6", "space_group": "P4mm", "property": "refractive index and optical absorption", "method": {"name": "r²SCAN+rVV10 by independent particles, moved to HSE06's gap, without excitons, local fields, phonons or spin–orbit coupling", "program": "dft", "known_error": "In our tests on 54 crystals with direct gaps over 1.2 eV, it missed the refractive index measured below the gap by 3% on average, while Abbe numbers were about a quarter too high, and absorption near the edge was often only half the measured."}, "notes": ["If p, d or f levels of Pb form a band edge, spin–orbit coupling mixes them, which can brighten a weak or forbidden transition, though not one that parity forbids, and can shrink the spread between polarisations.", "The onsets share the error of HSE06's gap. In our tests on ten halides of Tl or Pb, HSE06 without spin–orbit coupling missed the measured gap by 0.3 eV on average, either way.", "In our tests on five halides of Tl or Pb, HSE06's gap with the coupling was 0.4 to 1.0 eV narrower than the measured one.", "The remaining notes are on the crystal's structure and ground state.", "Without spin–orbit coupling, the gap in r²SCAN+rVV10 of a halide of Tl or Pb is typically about 10% too narrow.", "With spin–orbit coupling a gap in r²SCAN+rVV10 is usually too narrow, so it needn't be nearer the real one than the gap without."], "caution": "Some of these results are doubtful; see the notes after them.", "values": {"refractive_index_at_long_wavelengths": 1.99, "electronic_permittivity": 3.96, "refractive_index_at_589_nm": 2.07, "refractive_index_at_589_nm_by_polarisation": {"across c": 2.06, "along c": 2.08}, "birefringence_at_long_wavelengths": 0.01, "birefringence_at_589_nm": 0.02, "abbe_number": 18, "onset_of_direct_absorption_at_1_per_μm_eV": 4.17, "onset_above_band_gap_eV": 0.49, "onset_of_direct_absorption_at_10_per_μm_eV": 4.36, "direct_absorption_at_589_nm_per_μm": 0, "efficiency_of_an_ideal_solar_cell_0.5_μm_thick_by_direct_absorption_percent": 0.0}, "structure": {"cell": {"a": 7.413, "c": 5.686}, "sites": [["Pb", "1a", 0, 0, 0], ["Cd", "1b", 0.5, 0.5, 0.005], ["In", "2c", 0.5, 0, 0.5717], ["Cl", "1a", 0, 0, 0.4882], ["Cl", "1b", 0.5, 0.5, 0.4371], ["Cl", "4d", 0.2623, 0.2623, 0.8876]], "relaxed_in": "r²SCAN+rVV10", "starting_structure": "a calculated one from the Alexandria database"}, "ground_state": {"method": "r²SCAN+rVV10", "program": "dft", "energy_above_hull_meV_per_atom": 93, "magnetic_order": "none"}, "notes_on_the_results": {"notes": ["Every transition is moved up by 0.60 eV, which makes the least direct gap 4.04 eV, as in HSE06. The band gap in HSE06 is 3.68 eV, and without phonons nothing is absorbed between the two.", "The transition across r²SCAN+rVV10's least direct gap, at Z, is weak: its Kane energy 2|p|²/m is 0.40 eV, as a mean over polarisations (0.00 across c and 1.2 along c). The first transition at that point whose mean Kane energy is 1 eV or more lies 0.45 eV higher.", "Some polarisation reaches 1 per μm at 4.08 eV, and at 4.22 eV all of them do, a spread of 0.14 eV. By axis, it is first reached at 4.22 eV across c and 4.08 eV along c.", "Up to 11 eV, the mean ε₂, smoothed by 0.1 eV, has a peak of 8.2 at 6.0 eV.", "Spin–orbit coupling, which is left out, narrows the least direct gap by 0.55 eV, and may move the onsets by as much. A solar cell's efficiency could be far from this one."]}, "run_times": {"this_property": ["HSE06 single point (10 atoms, 16 k-points): 16 s on 16 vCPUs (Intel Xeon).", "r²SCAN+rVV10 single point with independent-particle optics (10 atoms, 48 k-points, 12-point k-mesh for the optics, 106 bands, k·p interpolation between the k-points): 57 s on 4 vCPUs (Intel Xeon).", "r²SCAN+rVV10 single point with independent-particle optics (10 atoms, 48 k-points, 1 k-point for the optics, 23 empty bands): 45 s on 4 vCPUs (Intel Xeon).", "Together these used 11 vCPU-minutes."]}}